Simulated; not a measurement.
{"material": "AlN with In on 8.33% of the cation sites, as a (0001) film at -2% biaxial strain", "series": ["AlN with 4 X on cation sites, in a cell of 48 formula units, as a film at -2% strain: the element X changes", "AlN with 4 In on cation sites, in a cell of 48 formula units, as a film: the strain changes", "AlN with n In on cation sites, in a cell of 48 formula units, as a film at -2% strain: the number n changes"], "method": "Plane-wave PAW DFT in our DFT code, with static nuclei, in a neutral periodic cell of 48 formula units, Al44In4N48. Structures were searched with the learned potential PET-MAD, which also proposed the steps, and relaxed on r²SCAN+rVV10's forces at the k-point (¼, ¼, ¼). Values in r²SCAN, PBEsol and LDA are each relaxed again in that functional, on its own lattice, and HSE06's are single points on the r²SCAN+rVV10 structures. Energies, gaps and charges are taken on four k-points that include Γ, after a search for lower electronic states, which also tries spin in the main method, and in the others if the gap is narrow. A gap is between the last filled and the first empty level there, a defect's included. The smooth cutoff is centred at 570 eV, or 510 eV in HSE06. The film is a bulk cell with no surfaces, whose plane is held at this strain from the same composition's stress-free wurtzite phase (positive is tensile). Its height is free. The cations are in one fixed quasi-random arrangement. Coordinations are Hoppe's effective ones, with their weighted bond lengths. The layered structure is the wurtzite's own cell, relaxed with each column's mean buckling held at zero, so it needn't be a minimum. Two cells' levels are lined up by the mean electrostatic potential at their N atoms. There is no vibrational, surface or interface energy.", "known_errors": ["The checks against measurements give mean differences, for r²SCAN+rVV10 unless another method is named. Our marks were set beforehand. A value's is in brackets, and changes between compositions or stresses have to be within 50% of their size, with 80% going the right way.", "The lattice constant a, against AlScN and GaScN films: 0.8% off on 13 values (mark 1%); the changes are 31% off; 9 of 9 go the right way. This met our marks.", "The ratio c/a, against AlScN, AlBN, GaScN and ZnMgO films: 0.9% off on 20 values (mark 1.5%); the changes are 33% off; 12 of 12 go the right way. This met our marks.", "The HSE06 gap, against AlScN, AlBN, AlYN and ZnMgO films: 12% off on 13 values (mark 10%); the changes are 39% off; 7 of 8 go the right way. This missed our marks.", "The dopant's share past which rock salt is lower than wurtzite, against where it first appears in films: 33% off on 4 values (mark 25%). This missed our marks. It's 49% against 35 to 40% in AlScN, 37% against 58% in ZnMgO, and 19% against 30% in AlCrN.", "Other dopants weren't checked, nor the effects of vacancies or strain.", "VASP's r²SCAN+rVV10 differs by 1% on 7 energies (of 339 meV per formula unit on average).", "In undoped crystals, on 33 energies (of 350 meV per formula unit on average), the differences from the RPA are 3% for r²SCAN+rVV10, 5% for r²SCAN, 9% for PBEsol, 6% for LDA and 4% for HSE06.", "A doped cell's stress-free phases are searched twice, the second time harder. So a lower form may remain.", "Another quasi-random arrangement of the dopants changed 36 energies between phases by 5% on average, and 27 meV per formula unit at most."], "energy_over_the_wurtzite_phase_meV_per_formula_unit": {"layered hexagonal (held flat)": {"r²SCAN+rVV10": 641.5, "r²SCAN": 640.0, "PBEsol": 602.1, "LDA": 622.9, "HSE06": 633.9, "methods_agree_on_the_sign": "yes"}}, "lowest_of_these": {"r²SCAN+rVV10": "wurtzite", "r²SCAN": "wurtzite", "PBEsol": "wurtzite", "LDA": "wurtzite", "HSE06": "wurtzite"}, "changes": {"from": "AlN with In on 8.33% of the cation sites, as a (0001) film at 0% biaxial strain", "the layered hexagonal (held flat) phase's energy over the wurtzite phase's, in meV per formula unit": {"r²SCAN+rVV10": 168.4, "r²SCAN": 163.4, "PBEsol": 165.5, "LDA": 173.8, "HSE06": 165.3, "methods_agree_on_the_sign": "yes"}, "the wurtzite phase's gap, in eV": {"r²SCAN+rVV10": 0.22, "r²SCAN": 0.21, "PBEsol": 0.2, "LDA": 0.2, "HSE06": 0.23, "methods_agree_on_the_sign": "yes"}, "the wurtzite phase's last filled and first empty levels, in eV": {"HSE06": [-0.12, 0.12]}}, "phases": {"wurtzite": {"search": "PET-MAD relaxed 17 starts, of which 17 kept this phase, and r²SCAN+rVV10 refined 1.", "r²SCAN+rVV10": {"a_A": 3.076, "c_A": 5.092, "c_over_a": 1.656, "mean_u": 0.3756, "least_and_most_buckling_of_a_column_A": [0.53, 0.69], "volume_per_cation_site_A3": 20.86, "by_element": {"Al": {"coordination": 4.0, "bond_A": 1.876, "bader_charge_e": 2.5}, "In": {"coordination": 4.0, "bond_A": 2.086, "bader_charge_e": 1.55}, "N": {"coordination": 3.9, "bond_A": 1.884, "bader_charge_e": -2.42}}, "mean_stress_in_the_plane_GPa": -10.0}, "r²SCAN": {"a_A": 3.079, "c_A": 5.099}, "PBEsol": {"a_A": 3.083, "c_A": 5.107}, "LDA": {"a_A": 3.059, "c_A": 5.068}, "gap_eV": {"r²SCAN+rVV10": 4.23, "r²SCAN": 4.23, "PBEsol": 3.56, "LDA": 3.8, "HSE06": 5.02}}, "layered hexagonal (held flat)": {"r²SCAN+rVV10": {"a_A": 3.076, "c_A": 4.667, "c_over_a": 1.518, "mean_u": 0.5, "least_and_most_buckling_of_a_column_A": [0.0, 0.0], "volume_per_cation_site_A3": 19.12, "by_element": {"Al": {"coordination": 3.2, "bond_A": 1.77, "bader_charge_e": 2.52}, "In": {"coordination": 3.4, "bond_A": 1.992, "bader_charge_e": 1.64}, "N": {"coordination": 3.1, "bond_A": 1.776, "bader_charge_e": -2.45}}, "mean_stress_in_the_plane_GPa": -48.1}, "r²SCAN": {"a_A": 3.079, "c_A": 4.706}, "PBEsol": {"a_A": 3.083, "c_A": 4.659}, "LDA": {"a_A": 3.059, "c_A": 4.601}, "gap_eV": {"r²SCAN+rVV10": 3.63, "r²SCAN": 3.61, "PBEsol": 3.0, "LDA": 3.27, "HSE06": 4.36}, "last_filled_and_first_empty_levels'_shifts_from_the_wurtzite_phase_eV": {"HSE06": [1.28, 0.61]}}}, "r²SCAN+rVV10_structure_of_the_wurtzite_phase": {"cell_A": [[9.227, 0.0, 0.0], [0.0, 10.654, 0.0], [0.0, 0.0, 10.184]], "fractional_positions": {"Al": "0.9989 0.0016 0.9996; 0.1654 0.2501 0.9996; 0.0012 0.1668 0.2494; 0.1624 0.4161 0.2463; 0.9957 0.9997 0.4990; 0.1620 0.2511 0.4991; 0.9999 0.1668 0.7487; 0.1610 0.4164 0.7548; 0.9983 0.5006 0.9995; 0.1647 0.7498 0.0005; 0.0022 0.6669 0.2492; 0.1631 0.9162 0.2449; 0.9951 0.4991 0.4998; 0.1617 0.7517 0.4987; 0.0012 0.6657 0.7490; 0.1621 0.9159 0.7550; 0.3326 0.0001 0.9997; 0.5007 0.2467 0.0053; 0.3306 0.1690 0.2463; 0.5024 0.4117 0.2460; 0.5047 0.2469 0.4944; 0.3312 0.1649 0.7540; 0.3304 0.5019 0.0059; 0.4987 0.7511 0.9962; 0.3301 0.6719 0.2471; 0.5001 0.9195 0.2452; 0.5024 0.7528 0.5051; 0.3292 0.6727 0.7545; 0.5021 0.9167 0.7551; 0.6683 0.0004 0.9993; 0.8336 0.2495 0.9990; 0.6690 0.1646 0.2492; 0.8364 0.4123 0.2498; 0.6720 0.9981 0.4988; 0.8336 0.2487 0.4986; 0.6683 0.1619 0.7483; 0.8373 0.4154 0.7501; 0.6700 0.4989 0.0017; 0.8363 0.7518 0.9955; 0.8368 0.9198 0.2486; 0.6743 0.4978 0.5021; 0.8364 0.7510 0.5048; 0.6699 0.6692 0.7496; 0.8352 0.9175 0.7498", "In": "0.3325 0.0001 0.5014; 0.5011 0.4130 0.7563; 0.3321 0.5012 0.4960; 0.6670 0.6685 0.2532", "N": "0.0003 0.0035 0.1852; 0.1649 0.2509 0.1847; 0.9989 0.1646 0.4375; 0.1471 0.4102 0.4294; 0.0004 0.0011 0.6869; 0.1672 0.2507 0.6881; 0.9999 0.1671 0.9356; 0.1653 0.4169 0.9415; 0.9977 0.5012 0.1857; 0.1646 0.7499 0.1853; 0.9981 0.6644 0.4377; 0.1482 0.9112 0.4291; 0.9999 0.4994 0.6870; 0.1644 0.7530 0.6867; 0.0008 0.6657 0.9351; 0.1644 0.9163 0.9412; 0.3309 0.0019 0.1888; 0.5009 0.2447 0.1894; 0.3313 0.1842 0.4299; 0.5193 0.4102 0.4324; 0.3312 0.9971 0.7085; 0.4992 0.2310 0.6793; 0.3332 0.1681 0.9404; 0.4988 0.4158 0.9617; 0.3327 0.5012 0.1948; 0.4853 0.7586 0.1781; 0.3340 0.6874 0.4315; 0.5177 0.9107 0.4298; 0.3163 0.5092 0.7011; 0.4988 0.7509 0.6925; 0.3315 0.6675 0.9400; 0.5014 0.9183 0.9399; 0.6689 0.9996 0.1853; 0.8351 0.2474 0.1865; 0.6703 0.1628 0.4359; 0.8343 0.4139 0.4363; 0.6680 0.9964 0.6867; 0.8326 0.2491 0.6868; 0.6664 0.1669 0.9362; 0.8340 0.4154 0.9362; 0.6706 0.4850 0.1836; 0.8500 0.7591 0.1798; 0.6683 0.6659 0.4593; 0.8342 0.9143 0.4365; 0.6828 0.5061 0.6856; 0.8370 0.7523 0.6909; 0.6675 0.6663 0.9388; 0.8339 0.9184 0.9355"}}, "run_times": ["one phase's search with PET-MAD, and its r²SCAN+rVV10 relaxations in our DFT code (96 atoms): 124 s on 4 vCPUs (AMD EPYC).", "one phase's search with PET-MAD, and its r²SCAN+rVV10 relaxations in our DFT code (96 atoms): 125 s on 8 vCPUs (AMD EPYC).", "one phase's r²SCAN+rVV10 relaxations in our DFT code as a clamped film, with starts and steps from PET-MAD (96 atoms): 135 s on 8 vCPUs (AMD EPYC).", "one route's r²SCAN+rVV10 relaxations and elastic bands in our DFT code, with starts and steps from PET-MAD (96 atoms): 1,110 s on 8 vCPUs (Intel Xeon).", "r²SCAN+rVV10 single points in our DFT code, with a search for lower electronic states and Bader charges (96 atoms): 321 s on 8 vCPUs (AMD EPYC).", "the phases, bands and saddle relaxed again in r²SCAN, in our DFT code, with steps from PET-MAD (96 atoms): 1,049 s on 8 vCPUs (Intel Xeon).", "r²SCAN single points in our DFT code, with a search for lower electronic states (96 atoms): 156 s on 8 vCPUs (Intel Xeon).", "the phases, bands and saddle relaxed again in PBEsol, in our DFT code, with steps from PET-MAD (96 atoms): 257 s on 8 vCPUs (AMD EPYC).", "PBEsol single points in our DFT code, with a search for lower electronic states (96 atoms): 47 s on 8 vCPUs (Intel Xeon).", "the phases, bands and saddle relaxed again in LDA, in our DFT code, with steps from PET-MAD (96 atoms): 564 s on 8 vCPUs (Intel Xeon).", "LDA single points in our DFT code, with a search for lower electronic states (96 atoms): 76 s on 8 vCPUs (Intel Xeon).", "HSE06 single points in our DFT code, with a search for lower electronic states (96 atoms): 438 s on 16 vCPUs (Intel Xeon)."]}